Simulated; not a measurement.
{"formula": "InAl2Ge2", "space_group": "P-3m1", "property": "Bader charges", "method": {"name": "r²SCAN, with Bader's analysis of the density", "program": "our DFT code", "known_error": "In our tests on over 100 crystals, our DFT code's and VASP's mean charges of an element differed by 0.01 e in the median, and by about 0.3 e at most, in perchlorates, where our DFT code's match a calculation with all the electrons."}, "notes": ["A Bader charge is not an oxidation state: in a salt it's usually smaller, and in an alloy it also counts how the atoms share the space.", "Our own script averages the atoms' charges, and gives any maximum of the density on a bond between two like atoms of a non-metal or metalloid to those atoms.", "Electrons between the atoms, as in an electride, count as an atom's unless the density has a maximum there."], "values": {"mean_charges_e": {"In": 0.56, "Al": 1.63, "Ge": -1.92}, "mean_basin_volumes_Å3": {"In": 22.9, "Al": 10.1, "Ge": 31.9}}, "structure": {"cell": {"a": 4.144, "c": 7.183}, "sites": [["In", "1a", 0, 0, 0], ["Al", "2d", "1/3", "2/3", 0.3804], ["Ge", "2d", "1/3", "2/3", 0.7478]], "relaxed_in": "r²SCAN", "starting_structure": "a calculated one from the Alexandria database"}, "ground_state": {"method": "r²SCAN", "program": "our DFT code", "energy_above_hull_meV_per_atom": 52, "magnetic_order": "none"}, "run_times": {"this_property": ["Our DFT code, r²SCAN single point with Bader charges (5 atoms, 972 k-points): 12 s on 4 vCPUs (AMD EPYC)."]}}